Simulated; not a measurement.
{"formula": "TaP", "space_group": "I4_1md", "property": "Seebeck coefficient against doping and temperature", "of": {"carriers": "holes"}, "method": {"name": "Boltzmann equation at a constant relaxation time, on r²SCAN's bands with spin–orbit coupling", "program": "The DFT code and BoltzTraP2 26.3.1", "known_error": "In our tests on six undoped semimetals at 300 K, it had the wrong sign in four, and missed the measured coefficients by 9 to 177 μV/K. In later tests with the DFT code on ScAs and WSi₂, whose bands overlap by over 1 eV, it had the right signs, and missed their small coefficients by up to 7 μV/K. Our only test on a doped crystal whose bands overlap by over 0.1 eV in r²SCAN was Cu₃SbSe₄, which is really a semiconductor, and there it missed measured coefficients by up to 340 μV/K."}, "notes": ["BoltzTraP2 interpolated the bands from 699 k-points that symmetry leaves distinct, and misses further points near the edges by about 3 meV.", "Each mass is that of one parabolic band with as many holes and the same conductivity or Seebeck coefficient. Those are of the holes alone, and count the undoped crystal's own among them.", "The values without an axis are for grains of all orientations side by side.", "While one sign of carrier conducts, the coefficient depends on how the relaxation time changes with energy, and not on its length. The second set of values has scattering in proportion to the density of states, which in doped crystals missed measurements by more, nearly always falling short, and sometimes had the wrong sign. Among undoped semimetals it had the measured sign in CoSi, NbP, NbAs, TaAs and ScAs, but on r²SCAN's bands not in Fe₂VAl.", "Doping only moves the Fermi level in the static crystal's bands, which is crude at 10²¹ per cm³. Phonon drag and polarons are left out, and whether the crystal can be so doped or so heated isn't calculated."], "caution": "Some of these results are doubtful; see the notes after them.", "values": {"net_doping_per_cm3": [1e+18, 1e+19, 1e+20, 1e+21], "seebeck_coefficient_microvolt_per_K": {"300 K": [-11, -3, 52, 30], "600 K": [-19, -15, 27, 56], "900 K": [-22, -19, 4, 72]}, "seebeck_coefficient_with_scattering_by_density_of_states_microvolt_per_K": {"300 K": [35, 36, 26, -7], "600 K": [31, 31, 28, -6], "900 K": [25, 25, 24, -2]}, "seebeck_coefficient_by_axis_microvolt_per_K": {"a": {"300 K": [-12, -4, 51, 28], "600 K": [-16, -12, 28, 55], "900 K": [-17, -15, 8, 71]}, "c": {"300 K": [-7, 5, 60, 37], "600 K": [-39, -33, 18, 63], "900 K": [-46, -44, -15, 78]}}, "conductivity_over_relaxation_time_1e18_per_ohm_m_s": {"300 K": [17, 17, 22, 81], "600 K": [29, 29, 30, 78], "900 K": [42, 42, 43, 75]}, "conductivity_over_relaxation_time_by_axis_1e18_per_ohm_m_s": {"a": {"300 K": [23, 23, 29, 100], "600 K": [37, 37, 39, 99], "900 K": [53, 53, 54, 95]}, "c": {"300 K": [6.5, 6.6, 9.5, 38], "600 K": [13, 13, 13, 37], "900 K": [20, 20, 20, 35]}}, "undoped_seebeck_coefficient_microvolt_per_K": {"300 K": -12, "600 K": -20, "900 K": -22}, "undoped_seebeck_coefficient_with_scattering_by_density_of_states_microvolt_per_K": {"300 K": 35, "600 K": 31, "900 K": 25}, "undoped_seebeck_coefficient_by_axis_microvolt_per_K": {"a": {"300 K": -13, "600 K": -16, "900 K": -17}, "c": {"300 K": -9, "600 K": -39, "900 K": -47}}, "undoped_conductivity_over_relaxation_time_1e18_per_ohm_m_s": {"300 K": 17, "600 K": 29, "900 K": 42}, "undoped_conductivity_over_relaxation_time_by_axis_1e18_per_ohm_m_s": {"a": {"300 K": 23, "600 K": 37, "900 K": 53}, "c": {"300 K": 6.5, "600 K": 13, "900 K": 20}}, "undoped_carriers_of_each_sign_per_cm3": {"300 K": 4.2e+19, "600 K": 1e+20, "900 K": 2.1e+20}, "fermi_level_below_the_valence_band_top_eV": {"300 K": [0.07, 0.08, 0.13, 0.35], "600 K": [0.09, 0.09, 0.13, 0.34], "900 K": [0.11, 0.11, 0.13, 0.32]}, "conductivity_mass_in_electron_masses": {"300 K": [0.12, 0.12, 0.15, 0.35], "600 K": [0.18, 0.18, 0.19, 0.36], "900 K": [0.25, 0.25, 0.26, 0.39]}, "seebeck_mass_in_electron_masses": {"300 K": [0.59, 0.59, 0.62, 0.99], "600 K": [0.68, 0.68, 0.7, 0.97], "900 K": [0.79, 0.79, 0.81, 0.98]}, "highest_power_factor_over_relaxation_time_1e10_W_per_m_K2_s": {"300 K": 8.4, "600 K": 25, "900 K": 39}, "doping_at_that_power_factor_per_cm3": {"300 K": 2e+20, "600 K": 9e+20, "900 K": 1e+21}, "seebeck_coefficient_at_that_power_factor_microvolt_per_K": {"300 K": 53, "600 K": 59, "900 K": 72}, "overlap_of_these_bands_eV": 0.11}, "structure": {"cell": {"a": 3.324, "c": 11.391}, "sites": [["Ta", "4a", 0, 0, 0], ["P", "4a", 0, 0, 0.4168]], "relaxed_in": "r²SCAN", "starting_structure": "a calculated one from the Materials Project"}, "ground_state": {"method": "r²SCAN", "program": "dft", "energy_above_hull_meV_per_atom": 0, "magnetic_order": "none"}, "notes_on_the_results": {"notes": ["The undoped crystal's own electrons and holes change the coefficient by 10 μV/K or more up to 10²⁰ per cm³ at 300 K, up to 10²⁰ at 600 K and up to 10²¹ at 900 K, and the second set's often at heavier doping and lower temperature too. Those values, of which some even have their sign reversed, hang on the overlap, and on giving electrons and holes the same relaxation time. r²SCAN can close a real gap. HSE06 gives these bands no gap.", "The bands have an overlap of 0.11 eV, against an overlap of 0.18 eV without spin–orbit coupling. A narrow gap or an overlap can change much with the method, and these results with it.", "Within 0.3 eV of their top, the valence bands have maxima at a point near k = (0.23, 0, 0.93) (4 valleys, with one spin) and at a point near k = (0.22, 0, 0.99) (4 valleys, with one spin, 0.17 eV lower). Here k is in the reciprocal axes of the conventional cell. Valleys with a barrier of under 15 meV between them count as one. Where the coupling parts the spins, a valley that is named for a point may lie beside it.", "If the real crystal has a gap, even HSE06 may leave it too narrow or closed, since the structure was relaxed without one, which can move the bonds that set it.", "The undoped values hang on the overlap, and the coefficient above all on the assumption that electrons and holes have the same relaxation time. At 300, 600 and 900 K the two sets disagree even in its sign, so the bands alone don't settle it.", "The highest power factor is sought among the dopings of 10¹⁷ to 10²¹ per cm³ that give the coefficient the carriers' own sign, and leave the Fermi level within 0.5 eV of the overlap. At 900 K it is still rising at one of those limits. At 300, 600 and 900 K its coefficient is under 100 μV/K in size, so the carriers' own conduction of heat would leave a poor thermoelectric.", "The remaining notes are on the crystal's structure and ground state.", "The ground state's bands, in r²SCAN, touch or overlap only slightly, and that functional can close a real gap."]}, "run_times": {"this_property": ["r²SCAN+SOC single point with band energies, 4 runs (4 atoms, 800 k-points): from 8 s (bands at 65 k-points) to 17 s (bands at 262 k-points) on 16 vCPUs (AMD EPYC), summing to 51 s.", "BoltzTraP2, band interpolation and Boltzmann transport (4 atoms, 8 bands, 699 irreducible k-points): 57 s on 4 vCPUs (AMD EPYC).", "BoltzTraP2, band interpolation and search for valleys (4 atoms, 8 bands, 699 irreducible k-points): 50 s on 4 vCPUs (AMD EPYC).", "Together these used 21 vCPU-minutes."]}}